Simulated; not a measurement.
{"material": "amorphous Sr₀.₅Ti₀.₅O₀.₉₁N₀.₃₉ on GaN", "family": "amorphous insulators on GaN and silicon carbide", "design": {"channel": "GaN", "host": "Ti", "guest": "Sr", "share": 0.5, "nitrogen": 0.3}, "what": "one periodic stack of amorphous Sr₀.₅Ti₀.₅O₀.₉₁N₀.₃₉ and GaN(0001), with two interfaces", "formula": "Ga120Sr25Ti25H18N142O51", "method": "Quenched from the melt with the learned potential PET-MAD, and partly relaxed in r²SCAN with the channel's inner planes held. The barriers use this stack's line-up, HSE06 edges for the channel, and dielectric-dependent PBE0 edges for the vibrating glass. The channel is two mirrored halves, whose backs are capped with hydrogen and face each other across a gap.", "check_against_measurements": {"summary": "Barriers for holes were compared with 18 photoemission values from three groups, mostly of simple oxides on GaN. A change of insulator within one group's values was 0.63 eV off, against 1.03 eV for predicting no change, but among the metal oxides alone it was hardly better than predicting no change. Barriers for electrons failed the same check (1.6 eV off, no better than no change), and oxynitrides, the interface's own dipole and the other properties are unchecked.", "properties": {"barrier for holes": {"bar": "missed, with an error in a change of 0.63 eV, where 0.5 was allowed and predicting no change gives 1.03", "least_change_taken_as_resolved": "0.65 eV"}}, "failed": {"barrier for electrons": "an error in a change of 1.63 eV, against a bar of 0.50 and 1.60 for predicting no change"}}, "known_limit": "Against 12 measured cases on GaN and SiC, ten of this method's conduction edges were within about 0.8 eV, as often high as low. MgO's was about 3 eV too low, and that of an oxide of Al and Ti 1.5 eV too high. So a change in the barrier for electrons between insulators was no better than predicting none.", "caveats": ["By our own rule, a cell is partly crystallised if its cations' strongest Bragg peak is over half a perfect crystal's. Glassy ones have 0.15 to 0.4 of it, and some lie between.", "The hybrid's gaps of these glasses can miss those of real films by about 2 eV either way. Silica's is 9.9 eV against a measured 8.9 (Afanas'ev and Stesmans, 2000), and MgO's barriers on GaN are 2.3 eV for holes and 0.1 for electrons, against a measured 1.2 and 2.8 (Supardan and colleagues, 2019)."], "against_photoemission": "This very pair wasn't compared. In the check's TiO₂ on GaN, the insulator's conduction edge over the channel's valence edge is 0.53 eV above one group's measured value, and the barrier for holes is 0.34 eV above one group's measured value. Nitrogen moves the valence edge, and this design may miss by another amount.", "quench_ps": 13.8, "partly_crystallised": false, "strongest_bragg_peak_of_the_cations": 0.141, "barriers_ev": {"electrons": 1.283, "holes": -0.286}, "r2scan_gap_at_one_k_point_ev": 1.369, "largest_force_left_ev_angstrom": 0.099, "structure_from_learned_potential": {"lattice_angstrom": [[9.567, 5.524, 0.0], [-9.567, 5.524, 0.0], [0.0, 0.0, 49.994]], "sites_fractional": [["Ga", 0.0032, 0.5081, 0.5601], ["Ga", 0.1723, 0.8403, 0.56], ["Ga", 0.0022, 0.0032, 0.5606], ["Ga", 0.1695, 0.3349, 0.5617], ["Ga", 0.3381, 0.6731, 0.5607], ["Ga", 0.3335, 0.1679, 0.5611], ["Ga", 0.5002, 0.5026, 0.5601], ["Ga", 0.6702, 0.8343, 0.5636], ["Ga", 0.5067, 0.0036, 0.5631], ["Ga", 0.6709, 0.3388, 0.5601], ["Ga", 0.8353, 0.6691, 0.5614], ["Ga", 0.8386, 0.1691, 0.5606], ["N", 0.1723, 0.6734, 0.5477], ["N", 0.3412, 0.0051, 0.5489], ["N", 0.1683, 0.1693, 0.5478], ["N", 0.3338, 0.503, 0.5486], ["N", 0.5065, 0.8384, 0.5486], ["N", 0.5009, 0.3343, 0.5485], ["N", 0.6681, 0.6684, 0.5485], ["N", 0.834, 0.0008, 0.5486], ["N", 0.6715, 0.171, 0.5488], ["N", 0.8352, 0.5038, 0.5475], ["N", 0.0022, 0.8364, 0.5482], ["N", 0.0041, 0.3389, 0.5491], ["Ga", 0.1678, 0.6678, 0.5089], ["Ga", 0.3351, 0.0008, 0.5095], ["Ga", 0.1667, 0.1669, 0.5091], ["Ga", 0.3331, 0.5003, 0.5093], ["Ga", 0.5016, 0.8345, 0.5097], ["Ga", 0.5, 0.3332, 0.5092], ["Ga", 0.6671, 0.6675, 0.5095], ["Ga", 0.8327, 0.9993, 0.5094], ["Ga", 0.6669, 0.1667, 0.5095], ["Ga", 0.8335, 0.5007, 0.5088], ["Ga", 1.0, 0.8335, 0.5092], ["Ga", 0.0007, 0.334, 0.5095], ["N", 0.0, 0.5, 0.4965], ["N", 0.1667, 0.8333, 0.4965], ["N", 0.0, 0.0, 0.4965], ["N", 0.1667, 0.3333, 0.4965], ["N", 0.3333, 0.6667, 0.4965], ["N", 0.3333, 0.1667, 0.4965], ["N", 0.5, 0.5, 0.4965], ["N", 0.6667, 0.8333, 0.4965], ["N", 0.5, 0.0, 0.4965], ["N", 0.6667, 0.3333, 0.4965], ["N", 0.8333, 0.6667, 0.4965], ["N", 0.8333, 0.1667, 0.4965], ["Ga", 0.0, 0.5, 0.4573], ["Ga", 0.1667, 0.8333, 0.4573], ["Ga", 0.0, 0.0, 0.4573], ["Ga", 0.1667, 0.3333, 0.4573], ["Ga", 0.3333, 0.6667, 0.4573], ["Ga", 0.3333, 0.1667, 0.4573], ["Ga", 0.5, 0.5, 0.4573], ["Ga", 0.6667, 0.8333, 0.4573], ["Ga", 0.5, 0.0, 0.4573], ["Ga", 0.6667, 0.3333, 0.4573], ["Ga", 0.8333, 0.6667, 0.4573], ["Ga", 0.8333, 0.1667, 0.4573], ["N", 0.1667, 0.6667, 0.4445], ["N", 0.3333, 1.0, 0.4445], ["N", 0.1667, 0.1667, 0.4445], ["N", 0.3333, 0.5, 0.4445], ["N", 0.5, 0.8333, 0.4445], ["N", 0.5, 0.3333, 0.4445], ["N", 0.6667, 0.6667, 0.4445], ["N", 0.8333, 1.0, 0.4445], ["N", 0.6667, 0.1667, 0.4445], ["N", 0.8333, 0.5, 0.4445], ["N", 0.0, 0.8333, 0.4445], ["N", 1.0, 0.3333, 0.4445], ["Ga", 0.1667, 0.6667, 0.4054], ["Ga", 0.3333, 1.0, 0.4054], ["Ga", 0.1667, 0.1667, 0.4054], ["Ga", 0.3333, 0.5, 0.4054], ["Ga", 0.5, 0.8333, 0.4054], ["Ga", 0.5, 0.3333, 0.4054], ["Ga", 0.6667, 0.6667, 0.4054], ["Ga", 0.8333, 1.0, 0.4054], ["Ga", 0.6667, 0.1667, 0.4054], ["Ga", 0.8333, 0.5, 0.4054], ["Ga", 0.0, 0.8333, 0.4054], ["Ga", 1.0, 0.3333, 0.4054], ["N", 0.0, 0.5, 0.3926], ["N", 0.1667, 0.8333, 0.3926], ["N", 0.0, 0.0, 0.3926], ["N", 0.1667, 0.3333, 0.3926], ["N", 0.3333, 0.6667, 0.3926], ["N", 0.3333, 0.1667, 0.3926], ["N", 0.5, 0.5, 0.3926], ["N", 0.6667, 0.8333, 0.3926], ["N", 0.5, 0.0, 0.3926], ["N", 0.6667, 0.3333, 0.3926], ["N", 0.8333, 0.6667, 0.3926], ["N", 0.8333, 0.1667, 0.3926], ["Ga", 0.0, 0.5, 0.3534], ["Ga", 0.1667, 0.8333, 0.3534], ["Ga", 0.0, 0.0, 0.3534], ["Ga", 0.1667, 0.3333, 0.3534], ["Ga", 0.3333, 0.6667, 0.3534], ["Ga", 0.3333, 0.1667, 0.3534], ["Ga", 0.5, 0.5, 0.3534], ["Ga", 0.6667, 0.8333, 0.3534], ["Ga", 0.5, 0.0, 0.3534], ["Ga", 0.6667, 0.3333, 0.3534], ["Ga", 0.8333, 0.6667, 0.3534], ["Ga", 0.8333, 0.1667, 0.3534], ["N", 0.1667, 0.6667, 0.3406], ["N", 0.3333, 1.0, 0.3406], ["N", 0.1667, 0.1667, 0.3406], ["N", 0.3333, 0.5, 0.3406], ["N", 0.5, 0.8333, 0.3406], ["N", 0.5, 0.3333, 0.3406], ["N", 0.6667, 0.6667, 0.3406], ["N", 0.8333, 1.0, 0.3406], ["N", 0.6667, 0.1667, 0.3406], ["N", 0.8333, 0.5, 0.3406], ["N", 0.0, 0.8333, 0.3406], ["N", 1.0, 0.3333, 0.3406], ["H", 0.3333, 1.0, 0.3202], ["H", 0.1667, 0.1667, 0.3202], ["H", 0.3333, 0.5, 0.3202], ["H", 0.5, 0.8333, 0.3202], ["H", 0.6667, 0.6667, 0.3202], ["H", 0.6667, 0.1667, 0.3202], ["H", 0.8333, 0.5, 0.3202], ["H", 0.0, 0.8333, 0.3202], ["H", 1.0, 0.3333, 0.3202], ["Ga", 0.9995, 0.5005, 0.9975], ["Ga", 0.16, 0.848, 0.0026], ["Ga", 0.0167, 0.9998, 0.0027], ["Ga", 0.1659, 0.3364, 0.001], ["Ga", 0.3353, 0.6773, 0.9971], ["Ga", 0.3094, 0.14, 0.9993], ["Ga", 0.4952, 0.4967, 0.998], ["Ga", 0.6697, 0.8329, 0.9979], ["Ga", 0.4972, 0.0041, 0.9995], ["Ga", 0.6619, 0.3282, 0.0064], ["Ga", 0.8286, 0.6645, 0.0006], ["Ga", 0.836, 0.1626, 0.0019], ["N", 0.1618, 0.6717, 0.0105], ["N", 0.3363, 0.9973, 0.0158], ["N", 0.1691, 0.1762, 0.0149], ["N", 0.3336, 0.5061, 0.0112], ["N", 0.5049, 0.8394, 0.0115], ["N", 0.4885, 0.3219, 0.0096], ["N", 0.66, 0.66, 0.0126], ["N", 0.8406, 0.9975, 0.0125], ["N", 0.6688, 0.1649, 0.0132], ["N", 0.831, 0.4967, 0.0118], ["N", 0.9868, 0.8228, 0.0161], ["N", 0.9988, 0.3367, 0.0129], ["Ga", 0.1667, 0.6675, 0.0509], ["Ga", 0.3344, 1.0, 0.0534], ["Ga", 0.1671, 0.1683, 0.053], ["Ga", 0.3338, 0.5017, 0.0511], ["Ga", 0.5006, 0.8339, 0.0509], ["Ga", 0.496, 0.332, 0.0517], ["Ga", 0.6659, 0.6665, 0.0515], ["Ga", 0.8338, 0.9983, 0.0518], ["Ga", 0.6664, 0.1642, 0.0529], ["Ga", 0.8357, 0.5018, 0.0523], ["Ga", 0.9984, 0.8319, 0.0538], ["Ga", 0.0003, 0.3343, 0.052], ["N", 0.0, 0.5, 0.0648], ["N", 0.1667, 0.8333, 0.0648], ["N", 0.0, 0.0, 0.0648], ["N", 0.1667, 0.3333, 0.0648], ["N", 0.3333, 0.6667, 0.0648], ["N", 0.3333, 0.1667, 0.0648], ["N", 0.5, 0.5, 0.0648], ["N", 0.6667, 0.8333, 0.0648], ["N", 0.5, 0.0, 0.0648], ["N", 0.6667, 0.3333, 0.0648], ["N", 0.8333, 0.6667, 0.0648], ["N", 0.8333, 0.1667, 0.0648], ["Ga", 0.0, 0.5, 0.1039], ["Ga", 0.1667, 0.8333, 0.1039], ["Ga", 0.0, 0.0, 0.1039], ["Ga", 0.1667, 0.3333, 0.1039], ["Ga", 0.3333, 0.6667, 0.1039], ["Ga", 0.3333, 0.1667, 0.1039], ["Ga", 0.5, 0.5, 0.1039], ["Ga", 0.6667, 0.8333, 0.1039], ["Ga", 0.5, 0.0, 0.1039], ["Ga", 0.6667, 0.3333, 0.1039], ["Ga", 0.8333, 0.6667, 0.1039], ["Ga", 0.8333, 0.1667, 0.1039], ["N", 0.1667, 0.6667, 0.1167], ["N", 0.3333, 1.0, 0.1167], ["N", 0.1667, 0.1667, 0.1167], ["N", 0.3333, 0.5, 0.1167], ["N", 0.5, 0.8333, 0.1167], ["N", 0.5, 0.3333, 0.1167], ["N", 0.6667, 0.6667, 0.1167], ["N", 0.8333, 1.0, 0.1167], ["N", 0.6667, 0.1667, 0.1167], ["N", 0.8333, 0.5, 0.1167], ["N", 0.0, 0.8333, 0.1167], ["N", 1.0, 0.3333, 0.1167], ["Ga", 0.1667, 0.6667, 0.1558], ["Ga", 0.3333, 1.0, 0.1558], ["Ga", 0.1667, 0.1667, 0.1558], ["Ga", 0.3333, 0.5, 0.1558], ["Ga", 0.5, 0.8333, 0.1558], ["Ga", 0.5, 0.3333, 0.1558], ["Ga", 0.6667, 0.6667, 0.1558], ["Ga", 0.8333, 1.0, 0.1558], ["Ga", 0.6667, 0.1667, 0.1558], ["Ga", 0.8333, 0.5, 0.1558], ["Ga", 0.0, 0.8333, 0.1558], ["Ga", 1.0, 0.3333, 0.1558], ["N", 0.0, 0.5, 0.1687], ["N", 0.1667, 0.8333, 0.1687], ["N", 0.0, 0.0, 0.1687], ["N", 0.1667, 0.3333, 0.1687], ["N", 0.3333, 0.6667, 0.1687], ["N", 0.3333, 0.1667, 0.1687], ["N", 0.5, 0.5, 0.1687], ["N", 0.6667, 0.8333, 0.1687], ["N", 0.5, 0.0, 0.1687], ["N", 0.6667, 0.3333, 0.1687], ["N", 0.8333, 0.6667, 0.1687], ["N", 0.8333, 0.1667, 0.1687], ["Ga", 0.0, 0.5, 0.2078], ["Ga", 0.1667, 0.8333, 0.2078], ["Ga", 0.0, 0.0, 0.2078], ["Ga", 0.1667, 0.3333, 0.2078], ["Ga", 0.3333, 0.6667, 0.2078], ["Ga", 0.3333, 0.1667, 0.2078], ["Ga", 0.5, 0.5, 0.2078], ["Ga", 0.6667, 0.8333, 0.2078], ["Ga", 0.5, 0.0, 0.2078], ["Ga", 0.6667, 0.3333, 0.2078], ["Ga", 0.8333, 0.6667, 0.2078], ["Ga", 0.8333, 0.1667, 0.2078], ["N", 0.1667, 0.6667, 0.2206], ["N", 0.3333, 1.0, 0.2206], ["N", 0.1667, 0.1667, 0.2206], ["N", 0.3333, 0.5, 0.2206], ["N", 0.5, 0.8333, 0.2206], ["N", 0.5, 0.3333, 0.2206], ["N", 0.6667, 0.6667, 0.2206], ["N", 0.8333, 1.0, 0.2206], ["N", 0.6667, 0.1667, 0.2206], ["N", 0.8333, 0.5, 0.2206], ["N", 0.0, 0.8333, 0.2206], ["N", 1.0, 0.3333, 0.2206], ["H", 0.3333, 1.0, 0.241], ["H", 0.1667, 0.1667, 0.241], ["H", 0.3333, 0.5, 0.241], ["H", 0.5, 0.8333, 0.241], ["H", 0.6667, 0.6667, 0.241], ["H", 0.6667, 0.1667, 0.241], ["H", 0.8333, 0.5, 0.241], ["H", 0.0, 0.8333, 0.241], ["H", 1.0, 0.3333, 0.241], ["N", 0.0005, 0.6472, 0.7687], ["Ti", 0.9855, 0.5569, 0.7357], ["Sr", 0.73, 0.443, 0.784], ["Sr", 0.3362, 0.3678, 0.7709], ["O", 0.7142, 0.2983, 0.9174], ["O", 0.1658, 0.8615, 0.5977], ["O", 0.6363, 0.1496, 0.8446], ["O", 0.9642, 0.5279, 0.8791], ["Ti", 0.0186, 0.7025, 0.6138], ["Sr", 0.8276, 0.255, 0.8788], ["O", 0.011, 0.8606, 0.638], ["O", 0.4797, 0.0284, 0.6965], ["O", 0.5396, 0.6973, 0.8614], ["O", 0.7401, 0.6792, 0.7706], ["Ti", 0.9283, 0.7714, 0.7751], ["Ti", 0.1487, 0.6197, 0.869], ["N", 0.1569, 0.9899, 0.9759], ["O", 0.9909, 0.2886, 0.6454], ["Ti", 0.4536, 0.1251, 0.7751], ["O", 0.9089, 0.447, 0.6857], ["Sr", 0.8998, 0.6879, 0.8502], ["N", 0.8639, 0.8849, 0.8629], ["Sr", 0.8189, 0.2035, 0.7408], ["O", 0.8369, 0.6702, 0.9632], ["O", 0.3321, 0.6998, 0.9612], ["O", 0.9962, 0.0126, 0.5978], ["Ti", 0.6858, 0.1847, 0.6126], ["O", 0.6889, 0.5164, 0.8267], ["O", 0.3831, 0.207, 0.7991], ["O", 0.6818, 0.3429, 0.5981], ["O", 0.0906, 0.7211, 0.7132], ["O", 0.4683, 0.8029, 0.6502], ["O", 0.3975, 0.6073, 0.7805], ["Ti", 0.6425, 0.4953, 0.6171], ["O", 0.2927, 0.6322, 0.8914], ["Ti", 0.4032, 0.113, 0.7164], ["O", 0.8475, 0.1786, 0.5989], ["Ti", 0.1442, 0.8931, 0.7324], ["Sr", 0.508, 0.5244, 0.6744], ["O", 0.6655, 0.9308, 0.8077], ["Sr", 0.9588, 0.9201, 0.942], ["O", 0.3037, 0.1583, 0.598], ["Ti", 0.7672, 0.794, 0.73], ["O", 0.352, 0.694, 0.5976], ["Ti", 0.3258, 0.3308, 0.6212], ["O", 0.1458, 0.326, 0.9636], ["Sr", 0.1691, 0.5669, 0.7887], ["N", 0.6525, 0.1851, 0.78], ["Sr", 0.2228, 0.9694, 0.82], ["N", 0.702, 0.6407, 0.6431], ["N", 0.9779, 0.8914, 0.7461], ["O", 0.8397, 0.1565, 0.9646], ["Sr", 0.8687, 0.5432, 0.923], ["O", 0.9779, 0.8514, 0.8087], ["O", 0.8282, 0.8341, 0.6949], ["Sr", 0.3212, 0.5184, 0.934], ["Sr", 0.4864, 0.9025, 0.864], ["Sr", 0.4974, 0.2993, 0.8436], ["N", 0.5032, 0.3443, 0.639], ["Sr", 0.492, 0.844, 0.7631], ["O", 0.1737, 0.3281, 0.5989], ["Sr", 0.5927, 0.6696, 0.8116], ["O", 0.2681, 0.097, 0.8639], ["O", 0.0742, 0.6645, 0.6451], ["N", 0.6905, 0.9007, 0.734], ["O", 0.0193, 0.2169, 0.85], ["N", 0.7267, 0.6971, 0.9124], ["Sr", 0.0747, 0.1126, 0.885], ["Sr", 0.4914, 0.2166, 0.9301], ["Sr", 0.8969, 0.6643, 0.6766], ["N", 0.2166, 0.0228, 0.7051], ["O", 0.9972, 0.263, 0.9149], ["Sr", 0.9027, 0.0182, 0.8195], ["O", 0.6301, 0.5794, 0.7186], ["Ti", 0.8635, 0.2891, 0.6696], ["O", 0.4881, 0.4772, 0.5976], ["O", 0.5087, 0.499, 0.9602], ["N", 0.8331, 0.6643, 0.5997], ["Ti", 0.9769, 0.1411, 0.6212], ["O", 0.1538, 0.1576, 0.6384], ["N", 0.6794, 0.2037, 0.6502], ["O", 0.3247, 0.0463, 0.6463], ["O", 0.3662, 0.4266, 0.8926], ["O", 0.1209, 0.3155, 0.7964], ["N", 0.6663, 0.8192, 0.6019], ["Ti", 0.6163, 0.4063, 0.7224], ["Ti", 0.9843, 0.3057, 0.9485], ["Ti", 0.5084, 0.8314, 0.6147], ["N", 0.1104, 0.9037, 0.9096], ["Ti", 0.3672, 0.5395, 0.8678], ["O", 0.3511, 0.4107, 0.8385], ["Sr", 0.6608, 0.9455, 0.6827], ["O", 0.4827, 0.0505, 0.9644], ["N", 0.4925, 0.2813, 0.747], ["Sr", 0.2758, 0.8425, 0.6728], ["Ti", 0.6735, 0.6673, 0.9478], ["O", 0.6899, 0.961, 0.8928], ["N", 0.1935, 0.5258, 0.8426], ["Ti", 0.6134, 0.0686, 0.8103], ["O", 0.9871, 0.4711, 0.9597], ["Sr", 0.6369, 0.9989, 0.937], ["Sr", 0.2648, 0.8594, 0.9439], ["Ti", 0.1842, 0.0172, 0.6223], ["Ti", 0.8074, 0.8035, 0.6222], ["N", 0.52, 0.2967, 0.6927], ["Sr", 0.1665, 0.5164, 0.6269], ["N", 0.1956, 0.7978, 0.8585], ["O", 0.3153, 0.4377, 0.6457], ["Ti", 0.5059, 0.205, 0.6596], ["O", 0.0206, 0.5572, 0.5957], ["N", 0.6901, 0.8294, 0.9608], ["O", 0.4064, 0.988, 0.9043], ["N", 0.4286, 0.973, 0.8025], ["N", 0.5395, 0.0133, 0.6013], ["O", 0.7906, 0.4334, 0.7347], ["Sr", 0.0246, 0.0589, 0.6828], ["O", 0.0501, 0.4463, 0.7455], ["Ti", 0.2418, 0.9455, 0.8847], ["Ti", 0.7126, 0.8099, 0.8834], ["Ti", 0.1638, 0.3531, 0.8311], ["O", 0.8587, 0.9999, 0.6423], ["O", 0.861, 0.1686, 0.6947], ["N", 0.329, 0.9834, 0.749]]}, "structure_after_r2scan": {"lattice_angstrom": [[9.567, 5.524, 0.0], [-9.567, 5.524, 0.0], [0.0, 0.0, 49.994]], "sites_fractional": [["Ga", 0.0028, 0.5065, 0.5601], ["Ga", 0.1716, 0.8387, 0.5599], ["Ga", 0.0022, 0.0026, 0.5606], ["Ga", 0.1697, 0.3338, 0.562], ["Ga", 0.3376, 0.6721, 0.5607], ["Ga", 0.3329, 0.1668, 0.5612], ["Ga", 0.5002, 0.5013, 0.5605], ["Ga", 0.67, 0.8331, 0.5636], ["Ga", 0.507, 0.0032, 0.5632], ["Ga", 0.6709, 0.3375, 0.5599], ["Ga", 0.8346, 0.6675, 0.5616], ["Ga", 0.8392, 0.1684, 0.5606], ["N", 0.1719, 0.6724, 0.5477], ["N", 0.3407, 0.0039, 0.5489], ["N", 0.1683, 0.1687, 0.5477], ["N", 0.3343, 0.5023, 0.5487], ["N", 0.5061, 0.8376, 0.5486], ["N", 0.5008, 0.3333, 0.5485], ["N", 0.6675, 0.6669, 0.5485], ["N", 0.8339, 0.0001, 0.5485], ["N", 0.672, 0.1702, 0.5486], ["N", 0.8353, 0.5028, 0.5475], ["N", 0.002, 0.8355, 0.5482], ["N", 0.0046, 0.3381, 0.5489], ["Ga", 0.1678, 0.6677, 0.509], ["Ga", 0.3351, 0.0007, 0.5097], ["Ga", 0.1667, 0.167, 0.5092], ["Ga", 0.3332, 0.5002, 0.5096], ["Ga", 0.5016, 0.8345, 0.5099], ["Ga", 0.4999, 0.3331, 0.5094], ["Ga", 0.667, 0.6673, 0.5097], ["Ga", 0.8327, 0.9992, 0.5096], ["Ga", 0.667, 0.1665, 0.5095], ["Ga", 0.8336, 0.5008, 0.509], ["Ga", 0.9998, 0.8334, 0.5093], ["Ga", 0.0009, 0.334, 0.5096], ["N", 0.0, 0.5, 0.4965], ["N", 0.1667, 0.8333, 0.4965], ["N", 0.0, 0.0, 0.4965], ["N", 0.1667, 0.3333, 0.4965], ["N", 0.3333, 0.6667, 0.4965], ["N", 0.3333, 0.1667, 0.4965], ["N", 0.5, 0.5, 0.4965], ["N", 0.6667, 0.8333, 0.4965], ["N", 0.5, 0.0, 0.4965], ["N", 0.6667, 0.3333, 0.4965], ["N", 0.8333, 0.6667, 0.4965], ["N", 0.8333, 0.1667, 0.4965], ["Ga", 0.0, 0.5, 0.4573], ["Ga", 0.1667, 0.8333, 0.4573], ["Ga", 0.0, 0.0, 0.4573], ["Ga", 0.1667, 0.3333, 0.4573], ["Ga", 0.3333, 0.6667, 0.4573], ["Ga", 0.3333, 0.1667, 0.4573], ["Ga", 0.5, 0.5, 0.4573], ["Ga", 0.6667, 0.8333, 0.4573], ["Ga", 0.5, 0.0, 0.4573], ["Ga", 0.6667, 0.3333, 0.4573], ["Ga", 0.8333, 0.6667, 0.4573], ["Ga", 0.8333, 0.1667, 0.4573], ["N", 0.1667, 0.6667, 0.4445], ["N", 0.3333, 1.0, 0.4445], ["N", 0.1667, 0.1667, 0.4445], ["N", 0.3333, 0.5, 0.4445], ["N", 0.5, 0.8333, 0.4445], ["N", 0.5, 0.3333, 0.4445], ["N", 0.6667, 0.6667, 0.4445], ["N", 0.8333, 1.0, 0.4445], ["N", 0.6667, 0.1667, 0.4445], ["N", 0.8333, 0.5, 0.4445], ["N", 0.0, 0.8333, 0.4445], ["N", 1.0, 0.3333, 0.4445], ["Ga", 0.1667, 0.6667, 0.4054], ["Ga", 0.3333, 1.0, 0.4054], ["Ga", 0.1667, 0.1667, 0.4054], ["Ga", 0.3333, 0.5, 0.4054], ["Ga", 0.5, 0.8333, 0.4054], ["Ga", 0.5, 0.3333, 0.4054], ["Ga", 0.6667, 0.6667, 0.4054], ["Ga", 0.8333, 1.0, 0.4054], ["Ga", 0.6667, 0.1667, 0.4054], ["Ga", 0.8333, 0.5, 0.4054], ["Ga", 0.0, 0.8333, 0.4054], ["Ga", 1.0, 0.3333, 0.4054], ["N", 0.0, 0.5, 0.3926], ["N", 0.1667, 0.8333, 0.3926], ["N", 0.0, 0.0, 0.3926], ["N", 0.1667, 0.3333, 0.3926], ["N", 0.3333, 0.6667, 0.3926], ["N", 0.3333, 0.1667, 0.3926], ["N", 0.5, 0.5, 0.3926], ["N", 0.6667, 0.8333, 0.3926], ["N", 0.5, 0.0, 0.3926], ["N", 0.6667, 0.3333, 0.3926], ["N", 0.8333, 0.6667, 0.3926], ["N", 0.8333, 0.1667, 0.3926], ["Ga", 0.0, 0.5, 0.3534], ["Ga", 0.1667, 0.8333, 0.3534], ["Ga", 0.0, 0.0, 0.3534], ["Ga", 0.1667, 0.3333, 0.3534], ["Ga", 0.3333, 0.6667, 0.3534], ["Ga", 0.3333, 0.1667, 0.3534], ["Ga", 0.5, 0.5, 0.3534], ["Ga", 0.6667, 0.8333, 0.3534], ["Ga", 0.5, 0.0, 0.3534], ["Ga", 0.6667, 0.3333, 0.3534], ["Ga", 0.8333, 0.6667, 0.3534], ["Ga", 0.8333, 0.1667, 0.3534], ["N", 0.1667, 0.6667, 0.3406], ["N", 0.3333, 1.0, 0.3406], ["N", 0.1667, 0.1667, 0.3406], ["N", 0.3333, 0.5, 0.3406], ["N", 0.5, 0.8333, 0.3406], ["N", 0.5, 0.3333, 0.3406], ["N", 0.6667, 0.6667, 0.3406], ["N", 0.8333, 1.0, 0.3406], ["N", 0.6667, 0.1667, 0.3406], ["N", 0.8333, 0.5, 0.3406], ["N", 0.0, 0.8333, 0.3406], ["N", 1.0, 0.3333, 0.3406], ["H", 0.3333, 1.0, 0.3202], ["H", 0.1667, 0.1667, 0.3202], ["H", 0.3333, 0.5, 0.3202], ["H", 0.5, 0.8333, 0.3202], ["H", 0.6667, 0.6667, 0.3202], ["H", 0.6667, 0.1667, 0.3202], ["H", 0.8333, 0.5, 0.3202], ["H", 0.0, 0.8333, 0.3202], ["H", 1.0, 0.3333, 0.3202], ["Ga", 0.9974, 0.4975, 0.9973], ["Ga", 0.1574, 0.846, 0.0025], ["Ga", 0.0145, 0.9973, 0.002], ["Ga", 0.1656, 0.3348, 0.001], ["Ga", 0.3334, 0.6765, 0.9972], ["Ga", 0.3063, 0.137, 0.9987], ["Ga", 0.4951, 0.4949, 0.9984], ["Ga", 0.668, 0.8308, 0.9968], ["Ga", 0.4951, 0.0023, 0.9989], ["Ga", 0.6604, 0.3262, 0.0058], ["Ga", 0.8291, 0.6629, 0.0005], ["Ga", 0.835, 0.1603, 0.0014], ["N", 0.1593, 0.6697, 0.0106], ["N", 0.3344, 0.9957, 0.0156], ["N", 0.1672, 0.1739, 0.0148], ["N", 0.333, 0.5052, 0.0113], ["N", 0.504, 0.8383, 0.0114], ["N", 0.4873, 0.32, 0.0102], ["N", 0.6604, 0.6592, 0.0125], ["N", 0.8389, 0.9952, 0.0122], ["N", 0.6678, 0.1631, 0.0128], ["N", 0.8298, 0.4945, 0.0119], ["N", 0.9855, 0.8217, 0.0162], ["N", 0.9978, 0.3345, 0.0128], ["Ga", 0.1661, 0.6672, 0.0507], ["Ga", 0.3343, 0.9999, 0.0531], ["Ga", 0.1669, 0.168, 0.0528], ["Ga", 0.3337, 0.5016, 0.051], ["Ga", 0.5008, 0.834, 0.0506], ["Ga", 0.4957, 0.3316, 0.0515], ["Ga", 0.666, 0.6666, 0.0513], ["Ga", 0.8337, 0.9978, 0.0514], ["Ga", 0.6663, 0.164, 0.0525], ["Ga", 0.8353, 0.5015, 0.052], ["Ga", 0.9983, 0.832, 0.0537], ["Ga", 0.0001, 0.334, 0.0518], ["N", 0.0, 0.5, 0.0648], ["N", 0.1667, 0.8333, 0.0648], ["N", 0.0, 0.0, 0.0648], ["N", 0.1667, 0.3333, 0.0648], ["N", 0.3333, 0.6667, 0.0648], ["N", 0.3333, 0.1667, 0.0648], ["N", 0.5, 0.5, 0.0648], ["N", 0.6667, 0.8333, 0.0648], ["N", 0.5, 0.0, 0.0648], ["N", 0.6667, 0.3333, 0.0648], ["N", 0.8333, 0.6667, 0.0648], ["N", 0.8333, 0.1667, 0.0648], ["Ga", 0.0, 0.5, 0.1039], ["Ga", 0.1667, 0.8333, 0.1039], ["Ga", 0.0, 0.0, 0.1039], ["Ga", 0.1667, 0.3333, 0.1039], ["Ga", 0.3333, 0.6667, 0.1039], ["Ga", 0.3333, 0.1667, 0.1039], ["Ga", 0.5, 0.5, 0.1039], ["Ga", 0.6667, 0.8333, 0.1039], ["Ga", 0.5, 0.0, 0.1039], ["Ga", 0.6667, 0.3333, 0.1039], ["Ga", 0.8333, 0.6667, 0.1039], ["Ga", 0.8333, 0.1667, 0.1039], ["N", 0.1667, 0.6667, 0.1167], ["N", 0.3333, 1.0, 0.1167], ["N", 0.1667, 0.1667, 0.1167], ["N", 0.3333, 0.5, 0.1167], ["N", 0.5, 0.8333, 0.1167], ["N", 0.5, 0.3333, 0.1167], ["N", 0.6667, 0.6667, 0.1167], ["N", 0.8333, 1.0, 0.1167], ["N", 0.6667, 0.1667, 0.1167], ["N", 0.8333, 0.5, 0.1167], ["N", 0.0, 0.8333, 0.1167], ["N", 1.0, 0.3333, 0.1167], ["Ga", 0.1667, 0.6667, 0.1558], ["Ga", 0.3333, 1.0, 0.1558], ["Ga", 0.1667, 0.1667, 0.1558], ["Ga", 0.3333, 0.5, 0.1558], ["Ga", 0.5, 0.8333, 0.1558], ["Ga", 0.5, 0.3333, 0.1558], ["Ga", 0.6667, 0.6667, 0.1558], ["Ga", 0.8333, 1.0, 0.1558], ["Ga", 0.6667, 0.1667, 0.1558], ["Ga", 0.8333, 0.5, 0.1558], ["Ga", 0.0, 0.8333, 0.1558], ["Ga", 1.0, 0.3333, 0.1558], ["N", 0.0, 0.5, 0.1687], ["N", 0.1667, 0.8333, 0.1687], ["N", 0.0, 0.0, 0.1687], ["N", 0.1667, 0.3333, 0.1687], ["N", 0.3333, 0.6667, 0.1687], ["N", 0.3333, 0.1667, 0.1687], ["N", 0.5, 0.5, 0.1687], ["N", 0.6667, 0.8333, 0.1687], ["N", 0.5, 0.0, 0.1687], ["N", 0.6667, 0.3333, 0.1687], ["N", 0.8333, 0.6667, 0.1687], ["N", 0.8333, 0.1667, 0.1687], ["Ga", 0.0, 0.5, 0.2078], ["Ga", 0.1667, 0.8333, 0.2078], ["Ga", 0.0, 0.0, 0.2078], ["Ga", 0.1667, 0.3333, 0.2078], ["Ga", 0.3333, 0.6667, 0.2078], ["Ga", 0.3333, 0.1667, 0.2078], ["Ga", 0.5, 0.5, 0.2078], ["Ga", 0.6667, 0.8333, 0.2078], ["Ga", 0.5, 0.0, 0.2078], ["Ga", 0.6667, 0.3333, 0.2078], ["Ga", 0.8333, 0.6667, 0.2078], ["Ga", 0.8333, 0.1667, 0.2078], ["N", 0.1667, 0.6667, 0.2206], ["N", 0.3333, 1.0, 0.2206], ["N", 0.1667, 0.1667, 0.2206], ["N", 0.3333, 0.5, 0.2206], ["N", 0.5, 0.8333, 0.2206], ["N", 0.5, 0.3333, 0.2206], ["N", 0.6667, 0.6667, 0.2206], ["N", 0.8333, 1.0, 0.2206], ["N", 0.6667, 0.1667, 0.2206], ["N", 0.8333, 0.5, 0.2206], ["N", 0.0, 0.8333, 0.2206], ["N", 1.0, 0.3333, 0.2206], ["H", 0.3333, 1.0, 0.241], ["H", 0.1667, 0.1667, 0.241], ["H", 0.3333, 0.5, 0.241], ["H", 0.5, 0.8333, 0.241], ["H", 0.6667, 0.6667, 0.241], ["H", 0.6667, 0.1667, 0.241], ["H", 0.8333, 0.5, 0.241], ["H", 0.0, 0.8333, 0.241], ["H", 1.0, 0.3333, 0.241], ["N", 0.992, 0.6224, 0.7657], ["Ti", 0.9835, 0.534, 0.7318], ["Sr", 0.7294, 0.4271, 0.7818], ["Sr", 0.3247, 0.3394, 0.7709], ["O", 0.7002, 0.2697, 0.917], ["O", 0.1625, 0.8553, 0.5973], ["O", 0.6267, 0.1238, 0.8442], ["O", 0.9515, 0.5045, 0.8801], ["Ti", 0.0152, 0.6964, 0.6139], ["Sr", 0.8199, 0.2264, 0.8781], ["O", 0.0058, 0.8529, 0.6369], ["O", 0.4764, 0.036, 0.6902], ["O", 0.5168, 0.6663, 0.8618], ["O", 0.7426, 0.6685, 0.7696], ["Ti", 0.9296, 0.7523, 0.7741], ["Ti", 0.1364, 0.6003, 0.8703], ["N", 0.1522, 0.9858, 0.9757], ["O", 0.99, 0.2849, 0.646], ["Ti", 0.4507, 0.1053, 0.7737], ["O", 0.9208, 0.4483, 0.688], ["Sr", 0.8893, 0.6587, 0.8478], ["N", 0.8213, 0.8284, 0.8582], ["Sr", 0.8231, 0.1827, 0.7422], ["O", 0.8418, 0.6683, 0.9633], ["O", 0.3259, 0.6983, 0.9616], ["O", 0.9951, 0.0114, 0.5974], ["Ti", 0.6905, 0.1851, 0.6126], ["O", 0.6795, 0.4932, 0.8243], ["O", 0.371, 0.1791, 0.7976], ["O", 0.6826, 0.3388, 0.5976], ["O", 0.0934, 0.7121, 0.7116], ["O", 0.4695, 0.8014, 0.6497], ["O", 0.3943, 0.5815, 0.781], ["Ti", 0.6371, 0.484, 0.6176], ["O", 0.2781, 0.6097, 0.8925], ["Ti", 0.4022, 0.1078, 0.7153], ["O", 0.85, 0.1781, 0.5985], ["Ti", 0.1455, 0.8819, 0.7307], ["Sr", 0.5062, 0.5081, 0.6748], ["O", 0.6649, 0.9136, 0.8054], ["Sr", 0.954, 0.925, 0.9394], ["O", 0.3014, 0.1531, 0.5977], ["Ti", 0.7754, 0.7868, 0.7293], ["O", 0.3507, 0.6931, 0.5974], ["Ti", 0.3254, 0.3245, 0.6218], ["O", 0.149, 0.325, 0.9637], ["Sr", 0.163, 0.5457, 0.7858], ["N", 0.6488, 0.1682, 0.7799], ["Sr", 0.2213, 0.9467, 0.8197], ["N", 0.6968, 0.6339, 0.6431], ["N", 0.9844, 0.8813, 0.7462], ["O", 0.841, 0.1501, 0.9643], ["Sr", 0.8492, 0.514, 0.9228], ["O", 0.9791, 0.8276, 0.8084], ["O", 0.8405, 0.8371, 0.6947], ["Sr", 0.3284, 0.521, 0.9354], ["Sr", 0.4772, 0.8807, 0.864], ["Sr", 0.498, 0.2746, 0.8401], ["N", 0.4987, 0.333, 0.6387], ["Sr", 0.4947, 0.8201, 0.7635], ["O", 0.174, 0.3264, 0.5989], ["Sr", 0.5965, 0.656, 0.8119], ["O", 0.2873, 0.0888, 0.8622], ["O", 0.0695, 0.6567, 0.6451], ["N", 0.6886, 0.8852, 0.7327], ["O", 0.006, 0.1932, 0.8507], ["N", 0.7206, 0.6752, 0.913], ["Sr", 0.1435, 0.1701, 0.8861], ["Sr", 0.4737, 0.1985, 0.9272], ["Sr", 0.8948, 0.6606, 0.6768], ["N", 0.2154, 0.0193, 0.7046], ["O", 0.9978, 0.2568, 0.9152], ["Sr", 0.8972, 0.9906, 0.8204], ["O", 0.6577, 0.5754, 0.7164], ["Ti", 0.8678, 0.2882, 0.6708], ["O", 0.4871, 0.4713, 0.5978], ["O", 0.5107, 0.4942, 0.9611], ["N", 0.8289, 0.6586, 0.5996], ["Ti", 0.9768, 0.1367, 0.6214], ["O", 0.152, 0.1528, 0.6382], ["N", 0.6872, 0.2068, 0.6502], ["O", 0.3207, 0.0367, 0.645], ["O", 0.3467, 0.4035, 0.8957], ["O", 0.1081, 0.2975, 0.7961], ["N", 0.6653, 0.8167, 0.6016], ["Ti", 0.6229, 0.3938, 0.722], ["Ti", 0.9859, 0.301, 0.9485], ["Ti", 0.5085, 0.8291, 0.6144], ["N", 0.1387, 0.9561, 0.9104], ["Ti", 0.3471, 0.5132, 0.869], ["O", 0.3163, 0.3656, 0.8431], ["Sr", 0.6675, 0.9353, 0.6817], ["O", 0.4766, 0.0462, 0.964], ["N", 0.4911, 0.2683, 0.7462], ["Sr", 0.2745, 0.8338, 0.6716], ["Ti", 0.6763, 0.6606, 0.9485], ["O", 0.6811, 0.9364, 0.8921], ["N", 0.1828, 0.5095, 0.8431], ["Ti", 0.6084, 0.0471, 0.8095], ["O", 0.9808, 0.463, 0.9598], ["Sr", 0.6339, 0.9992, 0.9351], ["Sr", 0.2578, 0.8568, 0.9439], ["Ti", 0.1825, 0.0111, 0.6218], ["Ti", 0.8033, 0.7945, 0.6223], ["N", 0.5247, 0.2923, 0.6921], ["Sr", 0.1674, 0.5126, 0.6271], ["N", 0.1815, 0.7804, 0.861], ["O", 0.3148, 0.4333, 0.6461], ["Ti", 0.5078, 0.1895, 0.6605], ["O", 0.0188, 0.552, 0.5957], ["N", 0.6865, 0.8249, 0.9597], ["O", 0.4051, 0.9692, 0.9041], ["N", 0.4238, 0.9501, 0.8005], ["N", 0.5434, 0.0138, 0.6012], ["O", 0.7879, 0.3992, 0.7342], ["Sr", 0.03, 0.0621, 0.6824], ["O", 0.0587, 0.4333, 0.7421], ["Ti", 0.245, 0.9425, 0.8847], ["Ti", 0.6935, 0.7777, 0.8828], ["Ti", 0.144, 0.3325, 0.8311], ["O", 0.8576, 0.9951, 0.6423], ["O", 0.8598, 0.1623, 0.695], ["N", 0.3362, 0.9707, 0.7456]]}, "definitions": "The barrier for holes is the channel's valence edge less the insulator's, and that for electrons is the insulator's conduction edge less the channel's. By our own rule, the glass's valence edge passes over one filled level for every 20 anions, which in oxides usually puts it 0.2 to 0.7 eV under the highest, and with nitrogen can put it further. Its conduction edge passes over up to as many empty levels that are spread over fewer than ten atoms.", "run_times": ["r²SCAN and HSE06 on the channel's crystal (4 atoms): 11 s on 16 vCPUs (Intel Xeon).", "melt, quench and vibrations of the glass with PET-MAD, 6 runs (106 atoms): 2,241 to 2,331 s each on 4 vCPUs (AMD EPYC).", "r²SCAN relaxation of the glass in the DFT code, 6 runs (106 atoms): 180 to 660 s each on 16 vCPUs (AMD EPYC, Intel Xeon).", "levels of the glass in the DFT code, once with HSE06 and twice with dielectric-dependent PBE0, 6 runs (106 atoms): 313 to 678 s each on 16 vCPUs (AMD EPYC, Intel Xeon).", "melt and quench of the insulator on the channel with PET-MAD, 10 runs (291 atoms): 719 to 1,641 s each on 16 vCPUs (AMD EPYC, Intel Xeon).", "r²SCAN relaxation of the stack in the DFT code, 10 runs (381 atoms): 580 to 1,296 s each on 16 vCPUs (AMD EPYC, Intel Xeon)."]}